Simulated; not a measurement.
{"formula": "Sr2CoReO6", "space_group": "R-3", "property": "magnetocrystalline anisotropy and orbital moments", "method": {"name": "r²SCAN with spin–orbit coupling, by second variation with a local stand-in for r²SCAN's exchange–correlation kernel in the spins' response", "program": "dft", "known_error": "On 20 ferromagnetic metals in our tests, given their measured structures and orders, it had the measured easy direction for 15 and the anisotropy constant within a factor of two for 10, but another order can reverse its sign."}, "notes": ["These values belong to the calculated collinear order, which may well not be the real one, and another order would have others.", "The finest k-mesh has 2,744 points, with 78 empty bands and a smearing of 0.1 eV.", "The remaining notes are on the crystal's structure and ground state.", "The magnetic orders were compared without spin–orbit coupling, which is strong on Re, and can change which is lowest.", "r²SCAN+U can choose the wrong magnetic order, or give one to a crystal that really has none.", "With a U, an order of the d orbitals can distort a crystal far more than it really does."], "caution": "The crystal's structure or ground state is in some doubt; see the notes after the results.", "values": {"anisotropy_constant_MJ_per_m3": null}, "structure": {"cell": {"a": 5.625, "c": 13.525}, "sites": [["Sr", "6c", 0, 0, 0.2504], ["Co", "3a", 0, 0, 0], ["Re", "3b", 0, 0, 0.5], ["O", "18f", 0.0135, 0.4615, 0.2465]], "relaxed_in": "r²SCAN+U (U = 2.3 eV on Co)", "starting_structure": "a measured one from the Crystallography Open Database"}, "ground_state": {"method": "r²SCAN+U", "program": "dft", "energy_above_hull_meV_per_atom": 0, "magnetic_order": "ferrimagnetic"}, "notes_on_the_results": {"notes": ["None of the figures below is given as a value, since it is an oxide or a halide that comes out as a metal, which is often false and then spoils the anisotropy.", "Spin–orbit coupling is added to the collinear state by second variation. In r²SCAN the spin moments within atomic spheres are Co 2.50, Re −0.39 μB. This calculation leaves out the U, so its moments and gap differ from the ground state's. The net spin moment gives μ₀M = 0.19 T. The magnetic atoms are taken to be those of Co.", "The easiest direction comes out as [1 0.47 −0.19]. Spins along [0.61 1 0.40] cost 1.54 meV per magnetic atom more, and along [−0.36 1 −0.28], the hardest, 2.10. The barrier between the first two is K = 1.99 MJ/m³, to within about 0.30 from the k-points and their smearing.", "Orbital moments within atomic spheres, in second variation, with the spins along [1 0.47 −0.19] and then along [0.61 1 0.40], and positive where parallel to the atom's spin: Co 0.107 and 0.088; Re −0.177 and −0.151; O 0.005 and 0.001 μB.", "The remaining notes are on the crystal's structure and ground state.", "The crystal's relaxation began in space group I4/m with 10 atoms in the primitive cell, and didn't keep that symmetry.", "The lowest calculated mixture of competing phases rests on the fitted energy of Co, with which that metal's compounds are usually off by 0.1 eV for each of its atoms, and seldom by over 0.3. Alloys and other metal-rich compounds of Co are left out in r²SCAN+U, and one of them might lower the mixture.", "The crystal comes out as a metal with its U, which suits insulators: a U favours moments, and an order of charges or orbitals that would open a gap can be missed.", "Spin–orbit coupling takes the ground state's density of states at the Fermi level from 0.11 to 0.15 per eV per atom."]}, "run_times": {"this_property": ["r²SCAN single point with force-theorem magnetic anisotropy, 2 runs (10 atoms, 7×7×7 k-mesh, spin-polarised): 6.0 min and 8.8 min (14×14×14 k-mesh for the non-self-consistent bands) on 16 vCPUs (AMD EPYC).", "pymatgen, Ewald sums of magnetic dipoles: 1 s on 4 vCPUs (AMD EPYC).", "Together these used 4.0 vCPU-hours."]}}